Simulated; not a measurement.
{"formula": "ZnWO4", "space_group": "P2/c", "property": "the elastic constants, and the bulk, shear and Young's moduli", "method": {"name": "small strains, starting from the crystal as relaxed in r²SCAN+D3", "program": "our DFT code", "run_in": "r²SCAN+D3", "as_run": ["Our DFT code strained the relaxed crystal, in r²SCAN+D3."], "in_general": "The cell is strained slightly along each independent direction, its atoms are relaxed, and the elastic constants are read from the stresses, in the ground state's own method and magnetic order. The moduli are Hill's means for a dense polycrystal at 0 K. They say how a perfect crystal gives at first, and nothing of when it yields or breaks. Our DFT code, VASP or ABINIT gives the forces and stresses, and our own scripts fit the constants to them. Outside our DFT code they also relax the atoms, and they correct VASP's stress for its cutoff."}, "notes": ["Our DFT code strained the relaxed crystal, in r²SCAN+D3."], "structure": {"cell": {"a": 4.659, "b": 5.701, "c": 4.903, "beta": 90.48}, "sites": [["Zn", "2e", 0, 0.1786, 0.25], ["W", "2f", 0.5, 0.6832, 0.25], ["O", "4g", 0.2436, 0.1229, 0.5969], ["O", "4g", 0.2824, 0.3942, 0.064]], "relaxed_in": "r²SCAN+D3", "starting_structure": "a measured one from the Crystallography Open Database"}, "values": {"bulk_modulus_in_GPa": 167, "shear_modulus_in_GPa": 59, "Young's_modulus_in_GPa": 158}, "notes_on_the_results": {"notes": ["Elastic constants in GPa (atoms relaxed under strains of about 1%, x along a and y in the plane of a and b): C₁₁ = 249, C₁₂ = 118, C₁₃ = 128, C₂₂ = 227, C₂₃ = 123, C₃₃ = 306, C₄₄ = 70.4, C₅₅ = 76.1, C₆₆ = 30.7, C₁₅ = 12.0, C₂₅ = 9.1, C₃₅ = 9.8, C₄₆ = −6.8.", "A polycrystal, by Hill's mean: bulk modulus 167 GPa, shear modulus 59.0 GPa, Young's modulus 158 GPa, Poisson's ratio 0.34."]}, "run_times": {"this_calculation": ["Our DFT code, r²SCAN+D3 relaxation in a fixed cell for the elastic constants, 9 runs (12 atoms, 144 k-points): from 10 s (3 steps) to 45 s (6 steps) on 16 vCPUs (Intel Xeon), summing to 4.2 min."]}}